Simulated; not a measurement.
{"formula": "C10H18CdN4O8", "space_group": "C2/m", "property": "refractive index and optical absorption", "method": {"name": "r²SCAN+rVV10 by independent particles, moved to HSE06's gap, without excitons, local fields, phonons or spin–orbit coupling", "program": "dft", "known_error": "In our tests on three crystals of molecules or rare-gas atoms the refractive index was 6 to 9% too high, partly because their relaxed cells are denser than the measured ones."}, "notes": ["Local fields, which are strong in a molecule or a molecular ion, would lower the index most along its bonds, and can halve the birefringence, though they hardly changed a carbonate's.", "The onsets rest on HSE06's gap, which is too narrow in such crystals, and leave out excitons, which lower a real edge and so take back much of that error, or reverse it. In our two tests, that gap lay 0.3 and 0.4 eV above the measured edge of absorption.", "Coordinates of k are in the reciprocal axes of the conventional cell.", "The remaining notes are on the crystal's structure and ground state.", "In a crystal of molecules, the gap in r²SCAN+rVV10 was typically 35 to 45% narrower than by G₀W₀ in our tests."], "values": {"refractive_index_at_long_wavelengths": 1.68, "electronic_permittivity": 2.81, "refractive_index_at_589_nm": 1.7, "refractive_index_at_589_nm_by_polarisation": {"along b": 1.52, "at 25° from a": 1.77, "at 47° from c": 1.8}, "birefringence_at_long_wavelengths": 0.255, "birefringence_at_589_nm": 0.281, "abbe_number": 36, "onset_of_direct_absorption_at_1_per_μm_eV": 5.55, "onset_above_band_gap_eV": 0.1, "onset_of_direct_absorption_at_10_per_μm_eV": 5.59, "direct_absorption_at_589_nm_per_μm": 0, "efficiency_of_an_ideal_solar_cell_0.5_μm_thick_by_direct_absorption_percent": 0.0}, "structure": {"cell": {"a": 15.171, "b": 7.017, "c": 7.296, "beta": 111.88}, "sites": [["N", "4i", 0.1376, 0, 0.2799], ["N", "4i", 0.2277, 0, 0.2834], ["H", "4i", 0.0838, 0, 0.5048], ["H", "4i", 0.2389, 0, 0.1521], ["H", "4i", 0.4083, 0, 0.3693], ["H", "8j", 0.0699, 0.3755, 0.4062], ["H", "8j", 0.0878, 0.3288, 0.932], ["H", "8j", 0.1268, 0.1556, 0.8502], ["Cd", "2a", 0, 0, 0], ["C", "4i", 0.1463, 0, 0.4676], ["C", "4i", 0.2426, 0, 0.5934], ["C", "4i", 0.2828, 0, 0.8092], ["C", "4i", 0.2931, 0, 0.4673], ["C", "4i", 0.3958, 0, 0.5068], ["O", "4i", 0.2256, 0, 0.9008], ["O", "4i", 0.3721, 0, 0.8955], ["O", "8j", 0.0677, 0.2146, 0.8469]], "relaxed_in": "r²SCAN+rVV10", "starting_structure": "a measured one from the Crystallography Open Database"}, "ground_state": {"method": "r²SCAN+rVV10", "program": "dft", "energy_above_hull_meV_per_atom": 132, "magnetic_order": "none"}, "notes_on_the_results": {"notes": ["Every transition is moved up by 0.91 eV, which makes the least direct gap 5.54 eV, as in HSE06. The band gap in HSE06 is 5.44 eV, and without phonons nothing is absorbed between the two.", "The transition across r²SCAN+rVV10's least direct gap, at the zone-boundary point k = (0, 0, 0.5), is forbidden or nearly so: its Kane energy 2|p|²/m is under 0.01 eV. The first transition at that point whose mean Kane energy is 1 eV or more lies 0.51 eV higher. But absorption is strong just above that gap, so the transition across the least direct gap doesn't describe the edge.", "Some polarisation reaches 1 per μm at 5.54 eV, and at 5.95 eV all of them do, a spread of 0.41 eV. The first polarisation lies at 4° from c and the last along b, 90° apart.", "Up to 13 eV, the mean ε₂, smoothed by 0.1 eV, has peaks of 4.1 at 6.4 eV, 3.9 at 6.9 eV and 1.8 at 10.3 eV.", "The remaining notes are on the crystal's structure and ground state.", "The crystal's relaxation began in space group P-1 with 41 atoms in the primitive cell, and ended within 0.03 Å of the higher symmetry of space group C2/m."]}, "run_times": {"this_property": ["HSE06 single point with band energies (41 atoms, 18 k-points, bands at 7 k-points): 37 s on 16 vCPUs (Intel Xeon).", "r²SCAN+rVV10 single point with independent-particle optics (41 atoms, 48 k-points, 166 bands, k·p interpolation between the k-points): 35 s on 16 vCPUs (Intel Xeon).", "r²SCAN+rVV10 single point with independent-particle optics (41 atoms, 48 k-points, 1 k-point for the optics, 64 empty bands): 38 s on 16 vCPUs (Intel Xeon).", "Together these used 29 vCPU-minutes."]}}